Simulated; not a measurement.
{"formula": "Ag2SiSe3", "space_group": "P2_1/c", "property": "point defect", "of": {"defect": "interstitial Ag"}, "method": {"name": "HSE06 supercell at one k-point, with the atoms held where r²SCAN left them after a search in PBEsol, and corrected for its size", "program": "VASP 6.6.1, with our DFT code for the band gap and the permittivities, and pydefect 0.10.1 for the correction"}, "notes": ["Charges from +3 to −1 were calculated, in a supercell of 48 atoms whose images lie 9.8 Å apart. There, at one mean-value k-point, away from Γ, VASP relaxed ten defect structures with PBEsol, and then, with r²SCAN, the best at each charge that the defect held. A relaxation stops, often at its first step in the second functional, once it is predicted to gain under 4 meV more in the first or 8 meV in the second, and that gain is counted. One that runs out of steps may have up to 50 meV left. The size correction (after Kumagai and Oba) uses a static permittivity of 10.3 to 12.2 by axis.", "Where Ag has a partly filled d or f shell, its levels are less sure, since its structures and spins come from semilocal functionals, and a hybrid too can misplace such a shell.", "Only its likeliest places were calculated, so a lower one may have been missed. Only the nearest neighbours are listed, so longer bonds may be left out.", "A shallow level's depth isn't the hybrid's own, since the model takes its mass and permittivity from the study in r²SCAN.", "The remaining notes are on the crystal's structure and ground state.", "r²SCAN puts Cu's and Ag's filled d levels too high, so such a compound's gap is typically 0.6 to 1.1 eV too narrow, and can close."], "values": {"host_band_gap_eV": 1.68, "stable_charges": [1, 0], "transition_levels": [{"charges": "+1/0", "above_valence_band_eV": 1.66, "below_conduction_band_eV": 0.02, "kind": "shallow donor"}]}, "structure": {"cell": {"a": 6.865, "b": 6.967, "c": 13.838, "beta": 117.86}, "sites": [["Ag", "4e", 0.013, 0.1344, 0.3654], ["Ag", "4e", 0.266, 0.5412, 0.7605], ["Si", "4e", 0.341, 0.6551, 0.4993], ["Se", "4e", 0.0387, 0.7473, 0.8476], ["Se", "4e", 0.3448, 0.1772, 0.0239], ["Se", "4e", 0.3874, 0.6964, 0.1523]], "relaxed_in": "r²SCAN", "starting_structure": "a guess, made by putting other elements into another crystal's structure, and relaxing or resizing it with learned potentials"}, "ground_state": {"method": "r²SCAN", "program": "our DFT code", "energy_above_hull_meV_per_atom": 18, "magnetic_order": "none"}, "notes_on_the_results": {"notes": ["VASP then ran HSE06 on two of the defect's structures and on the perfect cell, with the atoms held. Those are the states that were stable in r²SCAN or might become so, with any other spin that lay lowest in PBEsol but that neither of the two could hold, and the hybrid hasn't tested any other charge. The valence-band top is the perfect cell's highest level, moved by r²SCAN's step from its k-point to the true top, and the gap of 1.7 eV is HSE06's by our DFT code.", "As the Fermi level rises through the gap, the defect's charge goes from +1 to 0. (+1/0) is shallow: no deeper state of its electron was found, and a hydrogen-like model with a calculated band mass of 0.18 free-electron masses binds it by roughly 0.02 eV. No negative state was found to be stable in the gap.", "Counting from the valence-band top, the study from r²SCAN's energies, in the same gap, has (+1/0) shallow, about 0.02 eV from the conduction-band bottom by a hydrogen-like model.", "At a charge of +1, it has 4 Se at 2.64 to 2.72 Å and 3 Ag at 2.85 to 3.10 Å.", "The remaining notes are on the crystal's structure and ground state.", "An estimate puts this formula's other structure higher. It rests on a stored DFT result in our DFT code's r²SCAN+rVV10, shifted by a fit to the scale of our DFT code's r²SCAN. Only the shift depends on a structure that a learned potential relaxed."], "on_the_method": {"known_error": "This sort of defect wasn't checked systematically, but donors' levels deeper than 0.1 eV were 0.3 eV from measured ones on average, and anion vacancies' 0.5 eV."}}, "run_times": {"this_property": ["Our DFT code, r²SCAN single point (24 atoms, 18 k-points): 22 s on 4 vCPUs (AMD EPYC).", "Our DFT code, HSE06 single point with band energies (24 atoms, 36 k-points, bands at 3 k-points): 8.3 min on 32 vCPUs (AMD EPYC).", "Our DFT code, r²SCAN single point with band energies (24 atoms, 36 k-points, bands at 4 k-points): 13 s on 16 vCPUs (AMD EPYC).", "Our DFT code, r²SCAN DFPT Γ-point phonons, permittivity and Born charges with their ground state (24 atoms, 48 k-points, further k-points of its own for the field's response): 8.9 min on 16 vCPUs (AMD EPYC).", "pydefect, finite-size charge corrections, 11 runs: 2 to 5 s each on 4 vCPUs, summing to 33 s.", "Its runs, timed or not, include those on the perfect crystal, and the semilocal search for the defect's structures."]}}